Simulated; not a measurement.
{"formula": "BaAgFeF7", "space_group": "Cc", "property": "altermagnetism and spin splitting", "method": {"name": "r²SCAN+U (U = 2.5 eV on Fe)", "program": "dft", "known_error": "Its classing of a given order agreed with a second analysis for all 137 antiferromagnets in our tests, so it is as sure as the calculated order and structure."}, "notes": ["In the calculated order, spins are opposed in all of the Ag–Ag pairs at 3.40 Å and in all of the Ag–Fe pairs at 3.42 Å. The real crystal's pattern can be another.", "The remaining notes are on the crystal's structure and ground state.", "r²SCAN+U can choose the wrong magnetic order, or give one to a crystal that really has none."], "caution": "The crystal's structure or ground state is in some doubt; see the notes after the results.", "structure": {"cell": {"a": 10.992, "b": 10.439, "c": 5.731, "beta": 118.89}, "sites": [["Ag", "4a", 0, 0.088, 0], ["Ba", "4a", 0.1843, 0.3223, 0.6412], ["Fe", "4a", 0.3755, 0.1122, 0.2652], ["F", "4a", 0.0559, 0.4578, 0.9044], ["F", "4a", 0.0804, 0.0882, 0.4799], ["F", "4a", 0.188, 0.188, 0.0879], ["F", "4a", 0.316, 0.0087, 0.9438], ["F", "4a", 0.3187, 0.4859, 0.4728], ["F", "4a", 0.4248, 0.2284, 0.5658], ["F", "4a", 0.4237, 0.2432, 0.0918]], "relaxed_in": "r²SCAN+U (U = 2.5 eV on Fe)", "starting_structure": "a calculated one from the Open Quantum Materials Database"}, "values": {"is_altermagnet": false, "largest_spin_moment_within_a_sphere_μB": 4.03, "best_other_order_less_best_altermagnet_meV_per_magnetic_atom": -3.4}, "ground_state": {"method": "r²SCAN+U", "program": "dft", "energy_above_hull_meV_per_atom": 24, "magnetic_order": "antiferromagnetic"}, "notes_on_the_results": {"notes": ["It isn't an altermagnet, since a translation takes one spin's atoms to the other's, which makes the two spins' bands the same at every k-point. Of the orders that were searched, the best altermagnet lies 3.4 meV per Ag or Fe atom higher. That compares the best order of each sort on the structure and k-points of the search's rougher runs, and so leaves out what each gains by relaxing.", "The remaining notes are on the crystal's structure and ground state.", "The crystal's relaxation moved far from the starting structure.", "The crystal has moments on Ag, which has no U, and in our tests on such compounds the gap in r²SCAN+U was typically a third of HSE06's."]}}